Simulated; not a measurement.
{"formula": "SrAg2In", "space_group": "P6_3/mmc", "property": "plasma frequency and Fermi velocity", "method": {"name": "r²SCAN", "program": "The DFT code and BoltzTraP2 26.3.1", "known_error": "In our tests on 28 metals, its plasma frequencies missed the measured ones by 13% in the median and were mostly too high, most of all in the magnets Fe and FeSn, at 1.7 and 2.6 times the measured."}, "notes": ["BoltzTraP2 interpolated the bands from 200 irreducible k-points. The sums over the Fermi surface are at 300 K, without spin–orbit coupling. The plasma frequency is Drude's, unscreened. All electrons are taken to have one mean free path λ, which isn't calculated. Correlations that make electrons heavier are left out."], "values": {"plasma_frequency_eV": 5.54, "rms_fermi_velocity_1e5_m_per_s": 8.56, "resistivity_times_mean_free_path_1e-16_ohm_m2": 14.7, "lowest_plasma_frequency_eV": 3.86, "highest_plasma_frequency_eV": 6.21, "resistivity_times_mean_free_path_along_best_axis_1e-16_ohm_m2": 12.5, "resistivity_times_mean_free_path_along_worst_axis_1e-16_ohm_m2": 23.1}, "structure": {"cell": {"a": 4.8, "c": 10.472}, "sites": [["Sr", "2c", "1/3", "2/3", 0.25], ["Ag", "4f", "1/3", "2/3", 0.5564], ["In", "2a", 0, 0, 0]], "relaxed_in": "r²SCAN", "starting_structure": "a calculated one from the Alexandria database"}, "ground_state": {"method": "r²SCAN", "program": "dft", "energy_above_hull_meV_per_atom": 55, "magnetic_order": "none"}, "notes_on_the_results": {"notes": ["The plasma frequency is 6.21 eV in the ab plane and 3.86 along c, with a root mean square of 5.54. On their own k-mesh, these sums have 0.42 states per eV and atom at the Fermi level.", "The resistivity times λ is 12.5 × 10⁻¹⁶ Ω m² in the ab plane and 23.1 along c, with a harmonic mean of 14.7.", "The remaining notes are on the crystal's structure and ground state.", "Another structure of this formula, one from Alexandria in space group Pnma, lies 14 meV per atom below the crystal."]}, "run_times": {"this_property": ["r²SCAN single point with band energies, 2 runs (8 atoms, 256 k-points): 17 s (bands at 42 k-points) and 25 s (bands at 96 k-points) on 4 vCPUs (Intel Xeon).", "r²SCAN single point with band energies, 3 runs (8 atoms, 256 k-points): from 16 s (bands at 200 k-points) to 23 s (bands at 320 k-points) on 16 vCPUs (Intel Xeon), summing to 55 s.", "BoltzTraP2, band interpolation and Boltzmann transport, 3 runs (8 atoms, 7 bands): from 10 s (96 irreducible k-points) to 11 s (200 irreducible k-points) on 4 vCPUs (AMD EPYC), summing to 32 s.", "Together these used 20 vCPU-minutes."]}}